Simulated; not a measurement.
{"step": "HCO* → CH* + O*", "covered_by": "CH*, 6 in the cell, or 5.8 a nm²", "face": "Ir(111)", "about": "Part of a network of reactions for the thermal atomic layer deposition of Ir on itself. The slab was cut from the crystal at rev-vdW-DF2's lattice (a = 3.859 Å), and is 11.1 Å thick, with its lowest 67% of atoms held. In rev-vdW-DF2's tests of this slab with Cl, CO and an adatom, a finer k-mesh than the energies' moved an energy of adsorption by up to 0.02 eV (1.0%), a wider cell (where the site was the same) by 0.05 eV (2.3%), and more held layers by 0.06 eV (2.9%), where the percentages are of those energies' mean size.", "method": "Plane-wave PAW DFT in our DFT code. rev-vdW-DF2 made the structures and vibrations, from starts that learned potentials proposed, and r²SCAN+rVV10, optB88-vdW and RPBE are single points on those structures. optB88-vdW is close kin to rev-vdW-DF2, so their agreement shows little. RPBE has no dispersion, so it binds large fragments too weakly, to the slab and to each other. A star marks what is adsorbed. Energies are electronic, with no zero-point energy unless they say so. PET-MAD ran with D3 dispersion. The slab is Ir96, with its lowest 64 atoms held, in a cell of 1.03 nm² by 27.5 Å, with a dipole correction. Its k-mesh is 2×2 shifted for structures and 3×3 shifted for energies, which are extrapolated from a Gaussian smearing of 0.2 eV. Each energy had a search for lower electronic states. rev-vdW-DF2's also tested for a magnet, and the other methods have spin only where it found one. In a bond or a structure the slab's atoms are marked (s) and the layer's (l), and z is from the slab's highest atom under the layer alone. Atoms count as bonded within 1.22 times the sum of their covalent radii plus 0.1 Å, and hollows of different stacking aren't told apart. Wavenumbers are with the slab held still, so by the reduced mass the stretch of a bond to one of its atoms is too low, by up to about half where that atom is much the lighter. The layer is held still too, so the stretch of a heavy atom's bond to one of its light atoms can be several times too low. The layer's copies are spectators, and whatever the equation names is added to them. Every structure has that same count, which stay whole on the slab but are arranged anew, and its energy is taken against the layer alone, as its own search arranged it, which needn't be the lowest way. What is added can squeeze the spectators into the rest of a small cell, which can cost more than on a wide face at this coverage. Only a metal atom that is added, bare or in a complex, may bond to spectators, and not if one of its ligands is their like. Any other bond to one counts as another species, and so as another step. Whether such a layer would form, or last at a process's temperature, isn't tested here. Each reactant and product is at its lowest found, in a cell of its own with the whole layer.", "the_layer_alone_in_rev-vdW-DF2": {"copies_by_their_bonds": {"C to 3 Ir": 6}}, "search": "The learned potential PET-MAD began 18 scans and 40 guesses with the bonds half made, tried tops in 112 further arrangements of the spectators, and refined the lowest. DFT tried 3 of its lowest paths, and a lower one may exist. Moves between sites, of the spectators too, are taken to be faster than the step.", "known_errors": ["Against 15 barriers of small molecules on Ru, Rh, Ir and NiAl, derived from measurements (three are those of functionals that match molecular beams, one of them RPBE), the mean absolute error was 0.41 eV (46% of the mean size) in rev-vdW-DF2, 0.50 (55%) in r²SCAN+rVV10, 0.35 (39%) in optB88-vdW and 0.16 (18%) in RPBE. On average rev-vdW-DF2 put the 7 from the gas 0.56 eV (77%) too low, the 5 splittings on the surface 0.29 eV (31%) too low and the 3 recombinations 0.28 eV (22%) too high. In rev-vdW-DF2, 29 differences between them of over 0.2 eV (0.87 on average) were 58% off, and 86% had the right sign. So rev-vdW-DF2 missed our pass mark (0.2 eV and 25%, with differences under 50% off and 85% right in sign). RPBE met it. Trends between faces are barely tested. No measured case had a halogen, a precursor or a large ligand, or was on Mo or a silicide.", "That check is of clean faces. Among spectators only two values were checked, water's binding among O on Ru and CO's barrier to burning among O on Rh (with 0.44 of a layer, against the measured 0.5), and the mean absolute error was 0.18 eV (20% of the mean size) in rev-vdW-DF2, 0.33 (37%) in r²SCAN+rVV10, 0.18 (21%) in optB88-vdW and 0.27 (30%) in RPBE. These are too few for a pass.", "A lower arrangement may exist. A fragment that is no step's reactant has seldom had such a start.", "Of 161 random states and tops on covered faces, a search twice as long from another seed found one lower by over 0.1 eV for 29 (18%), by 1.12 eV at most, and only a higher one for 25. It found one for 1 of the 2 that had none.", "In 14 random cases with no spin in the narrower cells, VASP's r²SCAN+rVV10 gave the saddles' heights over their two ends within 0.008 eV of this program's on average (1.0% of their mean size), and 0.04 eV at worst."], "outcome": "The top is a saddle that was converged on DFT's forces, with a negative curvature along its mode. DFT relaxations from its two sides gave the structures before and after it. Those could stop at 0.05 eV/Å, so either may be a shelf and no true minimum.", "top_above_the_reactants_eV": {"covered": {"rev-vdW-DF2": 1.86, "r²SCAN+rVV10": 1.95, "optB88-vdW": 1.92, "RPBE": 1.95, "range": "0.09 eV, 5% of their mean size (0.09 eV without RPBE)"}, "clean": {"rev-vdW-DF2": 1.42, "r²SCAN+rVV10": 1.48, "optB88-vdW": 1.48, "RPBE": 1.55}}, "top_above_the_products_eV": {"covered": {"rev-vdW-DF2": 1.54, "r²SCAN+rVV10": 1.7, "optB88-vdW": 1.54, "RPBE": 1.59, "range": "0.16 eV, 10% of their mean size (0.16 eV without RPBE)"}, "clean": {"rev-vdW-DF2": 1.7, "r²SCAN+rVV10": 1.84, "optB88-vdW": 1.69, "RPBE": 1.67}}, "reaction_energy_eV": {"covered": {"rev-vdW-DF2": 0.32, "r²SCAN+rVV10": 0.25, "optB88-vdW": 0.38, "RPBE": 0.36, "range": "0.13 eV, 40% of their mean size (0.13 eV without RPBE)", "signs": "agree"}, "clean": {"rev-vdW-DF2": -0.29, "r²SCAN+rVV10": -0.35, "optB88-vdW": -0.21, "RPBE": -0.12}}, "rise_of_the_top_from_the_clean_face_eV": {"rev-vdW-DF2": 0.74, "r²SCAN+rVV10": 0.79, "optB88-vdW": 0.76, "RPBE": 0.84, "range": "0.10 eV, 13% of their mean size (0.05 eV without RPBE)", "signs": "agree"}, "rates": {"about": "By transition-state theory, at kT/h over the highest in free energy of the top and the two sides, with no tunnelling, diffusion or count of equivalent paths. Where two fragments meet, a constant is per site, and is to be multiplied by both coverages. The adsorbate's atoms vibrate harmonically on a rigid slab, with imaginary modes and those under 50 cm⁻¹ raised to that, which understates the entropy of what is loosely bound. They leave out the layer's own vibrations and the entropy of its arrangements.", "°C": [200, 300, 400], "forward": {"rev-vdW-DF2_zero_point_change_to_the_top_eV": -0.06, "rev-vdW-DF2_prefactor_over_the_top_at_300_°C_per_s": "7.9e+12", "log10_rate_constant_per_s": {"rev-vdW-DF2": [-6.3, -2.9, -0.5], "r²SCAN+rVV10": [-7.3, -3.7, -1.2], "optB88-vdW": [-6.9, -3.4, -0.9], "RPBE": [-7.2, -3.7, -1.2], "range": [1.0, 0.8, 0.7], "range_without_RPBE": [1.0, 0.8, 0.7]}}, "backward": {"rev-vdW-DF2_zero_point_change_to_the_top_eV": -0.02, "rev-vdW-DF2_prefactor_over_the_top_at_300_°C_per_s": "9.0e+12", "log10_rate_constant_per_s": {"rev-vdW-DF2": [-3.3, -0.4, 1.6], "r²SCAN+rVV10": [-5.0, -1.8, 0.4], "optB88-vdW": [-3.2, -0.4, 1.6], "RPBE": [-3.8, -0.8, 1.3], "range": [1.8, 1.4, 1.2], "range_without_RPBE": [1.8, 1.4, 1.2]}}}, "in_rev-vdW-DF2": {"apart": {"HCO*": "C to 2 Ir; O to 1 Ir", "CH*": "C to 3 Ir", "O*": "O to 3 Ir"}, "along_the_path": {"before": {"eV_against_the_top_on_the_structures_mesh": -1.41, "parting_C1–O3_Å": 1.31, "bonded": "C to 2 Ir; O to 1 Ir"}, "top": {"eV_against_the_top_on_the_structures_mesh": 0.0, "parting_C1–O3_Å": 1.85, "bonded": "C to 3 Ir; O to 2 Ir"}, "after": {"eV_against_the_top_on_the_structures_mesh": -1.01, "parting_C1–O3_Å": 2.72, "bonded": "C to 3 Ir; O to 3 Ir"}}, "at_the_top": {"bonds_to_the_slab_Å": {"C1–Ir(s)": [1.96, 2.06, 2.29], "O3–Ir(s)": [2.06, 2.08]}, "own_bonds_Å": {"C1–H2": 1.09}, "bader_charge_e": -0.79, "bader_charges_e": {"C1": -0.2, "H2": 0.1, "O3": -0.7}, "work_function_eV": {"the_layer_alone": 4.53, "with_it": 4.46}, "wavenumbers_cm-1": "515i 251 324 446 489 643 779 944 3050", "to_the_nearest_spectators_Å": ["O3–C(l) 2.95", "C1–C(l) 3.10", "C1–C(l) 3.19"], "structure_Å": "C1 0.00 0.00 1.27; H2 -0.21 -0.14 2.34; O3 1.83 0.09 1.55; Ir(s) 1.17 -1.07 -0.04; Ir(s) -0.24 1.32 -0.15; Ir(s) -1.62 -1.05 0.04; Ir(s) 2.46 1.30 0.01; C(l) 3.92 2.13 1.16; C(l) -3.09 -0.20 1.18; C(l) -1.61 -2.75 1.19"}}, "run_times": ["a search for a fragment's layers with the learned potential PET-MAD (136 atoms): 1,180 s on 16 vCPUs (AMD EPYC).", "anneals by molecular dynamics, and relaxations with a learned potential, and not DFT (108 atoms): 118 s on one shared H100.", "relaxations with a learned potential, and not DFT (108 atoms): 1 s on one shared H100.", "rev-vdW-DF2 relaxation of a slab in our DFT code, 4 runs (108 atoms): 69 to 77 s each on 16 vCPUs (AMD EPYC).", "rev-vdW-DF2 single point on a slab in our DFT code, with a search for lower electronic states, 3 runs (108 to 111 atoms): 55 to 685 s each on 16 vCPUs (AMD EPYC, Intel Xeon).", "a search for a fragment's poses with the learned potential PET-MAD (99 atoms): 181 s on 16 vCPUs (AMD EPYC).", "a search for a step's saddles with the learned potential PET-MAD, 2 runs (99 to 111 atoms): 743 to 1,407 s each on 16 vCPUs (AMD EPYC).", "a search for a fragment's poses among spectators with the learned potential PET-MAD (111 atoms): 376 s on 16 vCPUs (Intel Xeon).", "rev-vdW-DF2 search for a saddle and its ends in our DFT code, with the learned potential PET-MAD choosing the steps (111 atoms): 1,124 s on 16 vCPUs (AMD EPYC).", "r²SCAN+rVV10 single point on a slab in our DFT code, with a search for lower electronic states, 2 runs (108 to 111 atoms): 235 to 253 s each on 16 vCPUs (AMD EPYC).", "optB88-vdW single point on a slab in our DFT code, with a search for lower electronic states, 2 runs (108 to 111 atoms): 68 to 95 s each on 16 vCPUs (AMD EPYC).", "RPBE single point on a slab in our DFT code, with a search for lower electronic states, 2 runs (108 to 111 atoms): 54 to 171 s each on 16 vCPUs (AMD EPYC, Intel Xeon).", "rev-vdW-DF2 force constants of an adsorbate by finite differences in our DFT code (111 atoms): 891 s on 16 vCPUs (Intel Xeon)."]}